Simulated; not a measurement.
{"formula": "CaAg(SO4)2", "space_group": "P-1", "property": "magnetic ground state among collinear orders", "method": {"name": "r²SCAN", "program": "dft", "known_error": "On insulators without a U in our tests, it told rightly whether a magnet has a net moment or is an antiferromagnet in 124 of 135, missed measured ordered moments by 0.4 μB on average, and gave an order to 9 of 22 that really have none. Its competing phases and elements may have used any of our builds. Put on one zero, their energies agreed within 0.13 meV per atom in nine of ten, but about one magnetic run in fifty ended in another state."}, "notes": ["The moments are spins alone, and a site's is that within a sphere whose radius is about 0.4 of its atom's shortest bond.", "A label such as O1 counts that element's sites, in the structure's order."], "caution": "Some of these results are doubtful; see the notes after them.", "structure": {"cell": {"a": 5.144, "b": 5.374, "c": 6.623, "alpha": 77.95, "beta": 69.29, "gamma": 68.61}, "sites": [["Ag", "1a", 0, 0, 0], ["Ca", "1g", 0, 0.5, 0.5], ["S", "2i", 0.4022, 0.871, 0.3057], ["O", "2i", 0.2674, 0.2357, 0.7689], ["O", "2i", 0.2905, 0.7503, 0.1799], ["O", "2i", 0.2971, 0.7714, 0.5326], ["O", "2i", 0.3071, 0.162, 0.2645]], "relaxed_in": "r²SCAN", "starting_structure": "a calculated one from the Alexandria database"}, "values": {"magnetic_order": "antiferromagnetic", "kind_of_order_is_decided_in_this_method": false, "net_moment_μB_per_formula_unit": 0.0, "site_moments_μB": {"Ag": [0.45, -0.45], "O1": [0.07, -0.07], "O2": [0.08, -0.08]}, "list_of_orders": [{"order": "the ground state's order (spins opposed in all of the Ag–Ag pairs at 5.17 Å, half at 5.60 Å and half at 6.69 Å)", "energy_meV_per_magnetic_atom": -31}, {"order": "spins opposed in none of the Ag–Ag pairs at 5.17 Å, all at 5.60 Å and none at 6.69 Å", "energy_meV_per_magnetic_atom": -1.0}, {"order": "spins opposed in none of the Ag–Ag pairs at 5.17 Å, none at 5.60 Å and all at 6.69 Å", "energy_meV_per_magnetic_atom": -0.1}, {"order": "parallel spins", "energy_meV_per_magnetic_atom": 0}]}, "ground_state": {"method": "r²SCAN", "program": "dft", "energy_above_hull_meV_per_atom": 36}, "notes_on_the_results": {"notes": ["By their coarse meshes of k-points, the list's energies can be several meV off.", "The crystal's relaxation began in space group P-3m1 with 12 atoms in the primitive cell, and didn't keep that symmetry.", "The magnetic order is undecided, since the states that were compared may fill their orbitals differently. The values are for the one that ends lowest. Spins are opposed in all of the Ag–Ag pairs at 5.14 Å and in all at 5.37 Å. The spins form alternating (110) layers, 4.1 Å apart.", "This is the lowest state found from 13 collinear starts. The list's distances and energies, per Ag, are from rougher runs with fewer k-points, on one structure from earlier in the search, far from the final one. With the two compared states relaxed and with the full k-points, this state lies 62 meV per Ag below parallel spins. The list leaves out further states, from +0.5 up.", "This order ends lower than in the list, after a relaxation that strains the crystal by up to 6.4% and shifts atoms by up to 0.27 Å.", "The starting structure's symmetry leaves electrons in a partly filled degenerate level, so strains that split it were tried too, and led to this state. Parallel spins weren't found with it split alike, so the difference between the two isn't a coupling of spins alone.", "Without a U, the gap in r²SCAN of a compound with moments on an open d shell can be several times too narrow."]}}